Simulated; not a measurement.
{"formula": "BiCdO2Cl", "space_group": "P2_1/m", "property": "band gap under pressure", "method": {"name": "r²SCAN+rVV10, from cells of slightly less and more volume with the shape and atoms relaxed, at 0 K", "program": "dft", "known_error": "In our tests of r²SCAN on nine mostly stiff crystals without moments, the gap's dE/d ln V was on average 1.0 eV from the measured one and its dE/dP 7 meV per GPa, though a soft crystal's error per GPa can be many times that."}, "notes": ["The slopes leave out spin–orbit coupling, which can change them.", "The remaining notes are on the crystal's structure and ground state.", "Without spin–orbit coupling, a wide gap in r²SCAN+rVV10 of an oxide of Bi is typically within about 10% of the measured edge of absorption."], "values": {"gap_slope_with_pressure_meV_per_GPa": 45.4, "gap_slope_with_log_volume_eV": -2.36, "least_direct_gap_slope_with_log_volume_eV": -1.56, "hydrostatic_bulk_modulus_GPa": 52.0}, "structure": {"cell": {"a": 6.035, "b": 4.132, "c": 7.586, "beta": 101.66}, "sites": [["Bi", "2e", 0.193, 0.25, 0.406], ["Cd", "2e", 0.1616, 0.25, 0.9083], ["O", "2e", 0.956, 0.25, 0.5921], ["O", "2e", 0.9876, 0.25, 0.1467], ["Cl", "2e", 0.5448, 0.25, 0.8171]], "relaxed_in": "r²SCAN+rVV10", "starting_structure": "a measured one from the Crystallography Open Database"}, "ground_state": {"method": "r²SCAN+rVV10", "program": "dft", "energy_above_hull_meV_per_atom": 0, "band_gap_eV": 3.47, "band_gap_with_spin_orbit_eV": 3.37, "magnetic_order": "none"}, "notes_on_the_results": {"notes": ["With 2% less and more volume (steps of 0.02 in ln V), and the shape and atoms relaxed, the pressure changes by +1.11 and −0.97 GPa, which is a bulk modulus of 52.0 GPa. Each 1% of volume changes a by 0.56%, b by 0.19% and c by 0.16%, and the angles too.", "The r²SCAN+rVV10 gap changes by +46 meV when squeezed and by −48 meV when stretched, so dE/d ln V is −2.36 eV and dE/dP is 45.4 meV per GPa.", "The least direct gap changes by +30 meV when squeezed and by −32 meV when stretched, so its dE/d ln V is −1.56 eV and its dE/dP is 29.9 meV per GPa."]}, "run_times": {"this_property": ["r²SCAN+rVV10 relaxation in a fixed cell, 7 runs (10 atoms, 200 k-points): from 8 s (1 step) to 20 s (5 steps) on 16 vCPUs (AMD EPYC), summing to 1.8 min.", "r²SCAN+rVV10 single point with band energies, 3 runs (10 atoms, 48 k-points, bands at 57 k-points): 16 s each on 4 vCPUs (AMD EPYC), summing to 48 s.", "Together these used 31 vCPU-minutes."]}}